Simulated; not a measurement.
{"formula": "Sr2CaMoO6", "space_group": "P2_1/c", "property": "Seebeck coefficient against doping and temperature", "of": {"carriers": "holes"}, "method": {"name": "Boltzmann equation at a constant relaxation time, on HSE06's bands with spin–orbit coupling, as our own script fitted them to its levels and r²SCAN's", "program": "The DFT code and BoltzTraP2 26.3.1", "known_error": "In our only tests with gaps over 1 eV in r²SCAN, on three oxides and TiCoSb, whose gaps reach 2.2 eV, it fell short of all 14 measured coefficients, typically by a third. Our checks add no k-points between the lines that a note describes, so a value can occasionally be off by several times what they show, above all where many bands cross near an edge, as in a supercell."}, "notes": ["Each mass is that of one parabolic band with as many holes and the same conductivity or Seebeck coefficient.", "The values without an axis are for grains of all orientations side by side. In so low a symmetry the axes are the conductivity's principal ones, which are found anew at each doping and temperature.", "While one sign of carrier conducts, the coefficient depends on how the relaxation time changes with energy, and not on its length. The second set of values has scattering in proportion to the density of states, which in doped crystals missed measurements by more, nearly always falling short, and sometimes had the wrong sign.", "Doping only moves the Fermi level in the static crystal's bands, which is crude at 10²¹ per cm³. Phonon drag and polarons are left out, and whether the crystal can be so doped or so heated isn't calculated.", "The remaining notes are on the crystal's structure and ground state.", "The gap in r²SCAN is typically 20 to 30% too narrow, by our tests."], "caution": "Some of these results are doubtful; see the notes after them.", "structure": {"cell": {"a": 5.749, "b": 5.871, "c": 9.979, "beta": 124.98}, "sites": [["Sr", "4e", 0.2583, 0.044, 0.7486], ["Ca", "2a", 0, 0, 0], ["Mo", "2d", 0.5, 0, 0.5], ["O", "4e", 0.191, 0.0268, 0.2733], ["O", "4e", 0.2714, 0.687, 0.04], ["O", "4e", 0.3644, 0.2322, 0.0475]], "relaxed_in": "r²SCAN", "starting_structure": "a measured one from the Crystallography Open Database"}, "values": {"net_doping_per_cm3": [1e+18, 1e+19, 1e+20, 1e+21], "seebeck_coefficient_microvolt_per_K": {"300 K": [822, 624, 426, 227], "600 K": [871, 672, 474, 275], "900 K": [908, 710, 512, 314]}, "seebeck_coefficient_with_scattering_by_density_of_states_microvolt_per_K": {"300 K": [829, 631, 433, 242], "600 K": [885, 686, 488, 289], "900 K": [914, 715, 517, 318]}, "seebeck_coefficient_by_axis_microvolt_per_K": {"best conducting": {"300 K": [809, 610, 412, 213], "600 K": [853, 655, 456, 257], "900 K": [918, 719, 521, 322]}, "second": {"300 K": [838, 640, 442, 243], "600 K": [884, 686, 487, 288], "900 K": [891, 693, 494, 296]}, "third": {"300 K": [827, 629, 430, 229], "600 K": [880, 681, 483, 284], "900 K": [919, 720, 522, 324]}}, "conductivity_over_relaxation_time_1e18_per_ohm_m_s": {"300 K": [0.0027, 0.027, 0.27, 2.6], "600 K": [0.002, 0.02, 0.2, 1.9], "900 K": [0.0017, 0.017, 0.17, 1.6]}, "conductivity_over_relaxation_time_by_axis_1e18_per_ohm_m_s": {"best conducting": {"300 K": [0.0037, 0.036, 0.36, 3.3], "600 K": [0.0023, 0.023, 0.23, 2.2], "900 K": [0.0019, 0.019, 0.19, 1.9]}, "second": {"300 K": [0.0026, 0.026, 0.26, 2.5], "600 K": [0.0021, 0.021, 0.21, 2.0], "900 K": [0.0018, 0.018, 0.18, 1.8]}, "third": {"300 K": [0.002, 0.02, 0.2, 1.9], "600 K": [0.0015, 0.015, 0.15, 1.4], "900 K": [0.0013, 0.013, 0.13, 1.3]}}, "fermi_level_below_the_valence_band_top_eV": {"300 K": [-0.2, -0.14, -0.08, -0.02], "600 K": [-0.44, -0.32, -0.2, -0.08], "900 K": [-0.69, -0.51, -0.33, -0.15]}, "conductivity_mass_in_electron_masses": {"300 K": [10, 10, 10, 11], "600 K": [14, 14, 14, 15], "900 K": [17, 17, 17, 17]}, "seebeck_mass_in_electron_masses": {"300 K": [13, 13, 13, 12], "600 K": [9.3, 9.3, 9.3, 9.0], "900 K": [8.3, 8.3, 8.3, 8.2]}, "highest_power_factor_over_relaxation_time_1e10_W_per_m_K2_s": {"300 K": 13, "600 K": 14, "900 K": 16}, "doping_at_that_power_factor_per_cm3": {"300 K": 1e+21, "600 K": 1e+21, "900 K": 1e+21}, "seebeck_coefficient_at_that_power_factor_microvolt_per_K": {"300 K": 227, "600 K": 275, "900 K": 314}, "gap_of_these_bands_eV": 3.78}, "ground_state": {"method": "r²SCAN", "program": "dft", "energy_above_hull_meV_per_atom": 0, "magnetic_order": "none"}, "notes_on_the_results": {"notes": ["The holes are so heavy that they may hop rather than move in bands, which the calculation assumes.", "The bands are r²SCAN's, corrected by a fit to HSE06's own levels at 38 k-points. Near the edges the fit misses a point that is left out of it by about 3 meV, on average.", "The bands have a gap of 3.78 eV, against a gap of 2.78 eV in r²SCAN with spin–orbit coupling.", "Within 0.3 eV of their top, the valence bands have maxima at the zone-boundary point k = (0, 0.5, 0.5) (one valley, shared by 2 bands), at the zone-boundary point k = (0.5, 0, 0) (one valley), at a point near k = (0.28, 0.03, −0.09) (2 valleys, 0.09 eV lower), at a point near k = (0.32, 0, 0.14) (2 valleys, 0.17 eV lower) and further off at other points. Here k is in the reciprocal axes of the conventional cell. Valleys with a barrier of under 15 meV between them count as one. Where two bands cross, the interpolation can make the crossing look like a valley.", "The sums count the calculated bands' states within 1.2 eV of the band edges, with BoltzTraP2's limit on the Fermi function's argument (fd._FD_XMAX) set to 60. For the second set, our script finds the mean squared velocity at each energy in bins of 0.005 meV, on up to eight randomly shifted k-meshes.", "BoltzTraP2 interpolated the bands from 617 k-points that symmetry leaves distinct, and misses further points near the edges by about 1 meV. The crystal's lattice planes lie up to 8.2 Å apart, so each k-point near a band edge was put on a line of 12 across the zone, at right angles to those planes. As a check, the sums were repeated with lines of half as many, and with a Fourier series that is smoother from one line to the next, each time with other random shifts. That changes the given tables of Seebeck coefficients and conductivities by 3% or less, with a coefficient's size taken as at least 86 μV/K and at most 500.", "The highest power factor is sought among the dopings of 10¹⁷ to 10²¹ per cm³ that give the coefficient the carriers' own sign, and leave the Fermi level within 0.5 eV of the gap. At 300, 600 and 900 K it is still rising at one of those limits."]}, "run_times": {"this_property": ["r²SCAN+SOC single point with band energies, 10 runs (20 atoms, 36 k-points): from 16 s (bands at 8 k-points) to 7.7 min (bands at 83 k-points) on 16 vCPUs, summing to 18 min.", "Gaussian-process model of a hybrid's correction to the bands, 3 runs: 2 to 3 s each on 4 vCPUs (AMD EPYC), summing to 7 s.", "HSE06+SOC single point with band energies, 3 runs (20 atoms, 18 k-points, light settings): from 1.9 min (bands at 9 k-points) to 2.5 min (bands at 12 k-points) on 32 vCPUs (AMD EPYC), summing to 6.4 min.", "BoltzTraP2, band interpolation and Boltzmann transport, 3 runs (20 atoms, 23 bands): from 25 s (314 irreducible k-points) to 32 s (617 irreducible k-points) on 4 vCPUs (Intel Xeon), summing to 86 s.", "BoltzTraP2, band interpolation and search for valleys (20 atoms, 23 bands, 212 irreducible k-points): 3 s on 4 vCPUs (Intel Xeon).", "Together these used 8.2 vCPU-hours."]}}